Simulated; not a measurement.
{"what": "The passage of one Mo atom through monolayer 1H-WSe₂ with one Se vacancy in the upper face.", "series": ["Metals through monolayer 1H-WSe₂ with one Se vacancy in the upper face (the metal changes)", "Mo through openings in monolayer 1H-WSe₂ (the opening changes)", "Mo through sheets with one chalcogen vacancy in the upper face (the sheet changes)"], "method": "Plane-wave PAW DFT in our DFT code, with a smooth cutoff about 450 eV, Gaussian smearing of 0.01 eV, a dipole correction and a search for lower electronic states at each minimum and top. Structures, and every value that names no other method, are from r²SCAN+rVV10 on Γ alone, at its own lattice constant. The values of HSE06+rVV10, rev-vdW-DF2, RPBE are single points at those structures, and not their own minima or saddles. HSE06's rVV10 has our DFT code's own fitted damping. RPBE has no dispersion. Each value under energies includes the change that r²SCAN+rVV10 gave on a Γ-centred 3×3 k-mesh. The periodic cell is neutral, with one guest, and the sheet free-standing, with no substrate, metal film or field. Energies are static, with no zero-point or thermal terms, and with collinear spin and no spin–orbit coupling.", "search": "The learned potential PET-MAD-S 1.6 proposed the structures: it dropped the atom on up to ten spots of each face (or of one, where they're alike) and put it at 16 random places in the sheet, all within 2.5 Å of the defect's middle, and relaxed 14 ways through, of which 2 had their minima relaxed in DFT. The minima and tops given here were then relaxed in r²SCAN+rVV10, with every atom free and the cell fixed, the tops by a climbing elastic band. The atom was also dropped into the widest channel, and straight over the potential's best landing, in r²SCAN+rVV10 itself. The path is the lowest over all those hops, which may be joined through copies by symmetry. Hops that looked far lower than the highest weren't climbed. No path was tried on which the atom stays behind in place of one of the sheet's, so a lower route may exist.", "lab_check": "The barriers are unchecked, as we found no measured one for a metal's passage through a known opening. Against related measurements, mostly on supported sheets or bulk crystals, r²SCAN+rVV10 missed two of our marks. Taking a top under the free atom's energy plus 0.3 eV as passable, it gave 4 of 5 reported outcomes (3 of them inferred with DFT's help), but not the only one that was blocked, Au at bilayer silica. For K on graphene it gave a binding 46% (0.46 eV) stronger, and a height just over 7% lower, than those on graphite, against marks of 25% and 7%. It met our marks on 6 bond lengths in graphene's holes (1.2% off on average; 4 are EXAFS fits of N-doped carbon powders) and on adatoms' sites and magnetism (5 of 6 right, but not Co's site).", "known_errors": "The search can miss a lower path or minimum. A second one, with other random starts and twice the effort, moved 5 of 58 random cases' barriers by over 0.1 eV: one down by 0.4 eV (53%), and four up by 8 to 14%. Another learned potential led DFT to a barrier over 0.1 eV lower in 2 of 27 (by 4 to 5%), and to such a deeper minimum in 1 of 28 (by 7% of its binding). Cells about twice as large moved 10 barriers by 0.05 eV on average (1.5% of their mean, but 45% of the smallest), and their binding energies by up to 7%, though the cases that depend most on the k-mesh weren't among them. In 4 cases VASP, on the same structures, differed by up to 0.02 eV in the barrier (at most 8%) and up to 0.13 eV in the binding energy (29% of that one).", "definitions": "A minimum counts if the guest has pulled none of the sheet's atoms from its place and lies within 3.3 Å of the defect's axis, or else only where no other was found. A landing is the lowest such one that an atom dropped from that side relaxed into, which can lie within the sheet, or at which the proposed paths stopped at over 2.2 Å from the middle on that side, if the way from there has the same top. A barrier is the path's top over that landing, so it leaves out the energy to get away again afterwards. The binding energy is the free atom's and the empty sheet's, less that of the deepest minimum that counts, which needn't lie on the path. A height is over the sheet's middle plane, as that lies about the atom. The solid metal is bcc Mo.", "doubts": ["Some of these results are doubtful; see the notes after them."], "empty_sheet": {"cell": "W27Se53", "unstrained_lattice_constant_A": 3.299, "faces_are_alike": false, "widest_straight_channel_radius_to_the_nuclei_A": 1.81, "cell_moment_muB": {"r²SCAN+rVV10": 0.0, "HSE06+rVV10": 0.0, "rev-vdW-DF2": 0.0, "RPBE": 0.0}, "highest_filled_and_lowest_empty_level_from_the_upper_vacuum_eV": {"r²SCAN+rVV10": [-5.37, -4.03], "HSE06+rVV10": [-5.6, -3.85]}, "about": "This is the lowest form that was found from starts near the plain cut. One whose atoms have hopped to other sites could be lower.", "largest_move_as_the_opening_relaxed_A": 0.21}, "free_atom_moment_muB": {"r²SCAN+rVV10": 6.0, "HSE06+rVV10": 6.0, "rev-vdW-DF2": 6.0, "RPBE": 6.0}, "outcome": "On the way from below the atom meets a trap, out of which it has to climb about 2.2 eV in r²SCAN+rVV10, more than the barrier from that side.", "energies": {"barrier_from_above_eV": {"r²SCAN+rVV10": 3.78, "HSE06+rVV10": 3.9, "rev-vdW-DF2": 3.65, "RPBE": 3.5}, "barrier_from_below_eV": {"r²SCAN+rVV10": 0.94, "HSE06+rVV10": 1.06, "rev-vdW-DF2": 0.39, "RPBE": 0.69}, "binding_energy_eV": {"r²SCAN+rVV10": 3.66, "HSE06+rVV10": 3.83, "rev-vdW-DF2": 4.21, "RPBE": 3.11}, "top_over_the_free_atom_eV": {"r²SCAN+rVV10": 0.12, "HSE06+rVV10": 0.07, "rev-vdW-DF2": -0.57, "RPBE": 0.39}, "deepest_minimum_over_the_solid_metal_eV": {"r²SCAN+rVV10": 2.33}, "top_over_the_solid_metal_eV": {"r²SCAN+rVV10": 6.11}, "deepest_minimum_over_an_adatom_on_the_perfect_sheet_eV": {"r²SCAN+rVV10": -2.93, "HSE06+rVV10": -3.08, "rev-vdW-DF2": -3.38, "RPBE": -2.86}, "top_over_an_adatom_on_the_perfect_sheet_eV": {"r²SCAN+rVV10": 0.84, "HSE06+rVV10": 0.82, "rev-vdW-DF2": 0.26, "RPBE": 0.64}}, "agreement": {"barrier_from_above": "The 4 functionals span 0.40 eV (11% of r²SCAN+rVV10's value), and agree on the sign.", "binding_energy": "The 4 functionals span 1.10 eV (30% of r²SCAN+rVV10's value), and agree on the sign.", "top_over_the_free_atom": "The 4 functionals span 0.96 eV (800% of r²SCAN+rVV10's value), and differ in sign."}, "rates": {"about": "log₁₀ of the passages a second of an atom at the upper landing, by Arrhenius's law with an assumed, and not calculated, attempt frequency of 10¹³ per second. It leaves out getting away on the far side, and the atom's leaving by easier ways.", "at_100_C": {"r²SCAN+rVV10": -38.1, "HSE06+rVV10": -39.7, "rev-vdW-DF2": -36.3, "RPBE": -34.3, "spread_in_decades": 5.4}, "at_400_C": {"r²SCAN+rVV10": -15.3, "HSE06+rVV10": -16.2, "rev-vdW-DF2": -14.3, "RPBE": -13.2, "spread_in_decades": 3.0}}, "landing_from_above": {"height_A": 1.94, "nearest_neighbours_A": {"W": [2.57, 2.68, 2.68]}, "guest_hirshfeld_moment_muB": 1.84, "guest_bader_charge_e": 0.44, "largest_move_of_a_sheet_atom_A": 0.07, "cell_moment_muB": {"r²SCAN+rVV10": 2.0, "HSE06+rVV10": 2.0, "rev-vdW-DF2": 2.0, "RPBE": 2.0}, "highest_filled_and_lowest_empty_level_from_the_upper_vacuum_eV": {"r²SCAN+rVV10": [-4.77, -4.15], "HSE06+rVV10": [-5.25, -3.79]}}, "landing_from_below": {"height_A": -3.51, "nearest_neighbours_A": {"Se": [2.68, 2.69, 2.69]}, "guest_hirshfeld_moment_muB": 4.54, "guest_bader_charge_e": 0.57, "largest_move_of_a_sheet_atom_A": 0.1, "cell_moment_muB": {"r²SCAN+rVV10": 6.0, "HSE06+rVV10": 6.0, "rev-vdW-DF2": 6.0, "RPBE": 6.0}, "highest_filled_and_lowest_empty_level_from_the_upper_vacuum_eV": {"r²SCAN+rVV10": [-4.53, -4.12], "HSE06+rVV10": [-4.75, -3.99]}}, "top_of_the_path": {"height_A": -2.3, "nearest_neighbours_A": {"Se": [2.33, 2.49, 2.52], "W": [2.54]}, "guest_hirshfeld_moment_muB": 2.1, "guest_bader_charge_e": 0.73, "sheet_bonds_opened": ["Se–W from 2.53 to 3.86 Å"], "largest_move_of_a_sheet_atom_A": 1.16, "cell_moment_muB": {"r²SCAN+rVV10": 2.0, "HSE06+rVV10": 4.0, "rev-vdW-DF2": 2.0, "RPBE": 2.0}, "highest_filled_and_lowest_empty_level_from_the_upper_vacuum_eV": {"r²SCAN+rVV10": [-4.71, -4.41], "HSE06+rVV10": [-4.96, -4.14]}, "energy_of_bending_the_sheet_alone_eV": 3.75}, "path": {"about": "From above to below, in r²SCAN+rVV10, without the finer mesh. Energies count from the landing from above, and the images' include the smearing's entropy.", "steps": [{"minimum_eV": 0.0, "height_A": 1.94, "nearest_neighbours_A": {"W": [2.57, 2.68, 2.68]}}, {"hop": "climbed", "top_eV": 2.83, "images_height_A": [1.94, 1.67, 1.24, 0.79, 0.28, -0.03], "images_eV": [0.0, 0.28, 0.75, 2.27, 2.83, 2.48], "images_cell_moment_muB": [2.0, 2.0, 2.0, 0.0, 0.0, 0.0]}, {"minimum_eV": 2.48, "height_A": -0.03, "nearest_neighbours_A": {"W": [2.18, 2.39, 2.75, 3.01], "Se": [2.44, 2.66, 2.74]}}, {"hop": "climbed", "top_eV": 3.67, "images_height_A": [-0.03, 1.05, 0.15, -0.49, -0.91, -0.77, -1.62], "images_eV": [2.48, 0.64, 2.19, 3.67, 2.96, 3.54, 2.66], "images_cell_moment_muB": [0, 0, 0, 0, 0, 0, 0], "its_dips_relaxed": [{"minimum_eV": 0.0, "height_A": 1.94, "nearest_neighbours_A": {"W": [2.6, 2.61, 2.71]}}, {"minimum_eV": 1.49, "height_A": -0.92, "nearest_neighbours_A": {"Se": [2.33, 2.53, 2.54, 2.65], "W": [2.51, 2.53, 2.97, 3.06]}}]}, {"minimum_eV": 2.66, "height_A": -1.62, "nearest_neighbours_A": {"W": [2.33, 2.9, 2.9], "Se": [2.38, 2.38, 2.69, 2.7]}}, {"hop": "climbed", "top_eV": 3.76, "images_height_A": [-1.62, -2.3, -2.82, -3.51, -3.95, -3.51], "images_eV": [2.66, 3.76, 3.37, 2.96, 2.97, 2.83], "images_cell_moment_muB": [0.0, 2.0, 4.0, 4.0, 6.0, 6.0]}, {"minimum_eV": 2.83, "height_A": -3.51, "nearest_neighbours_A": {"Se": [2.68, 2.69, 2.69]}}], "crosses_this_far_from_the_axis_A": 1.2}, "structures": {"about": "Cartesian positions in Å, from r²SCAN+rVV10, of the guest and of 24 of the sheet's atoms about its way.", "cell": [[14.846, 8.572, 0.0], [-14.846, 8.572, 0.0], [0.0, 0.0, 17.0]], "empty": ["W 1.53 0.88 -0.10", "Se 3.18 0.00 1.62", "Se 3.28 0.02 -1.70", "Se -4.93 2.85 1.68", "Se -4.95 2.86 -1.65", "W -1.53 0.88 -0.10", "Se 0.00 0.00 -1.87", "W -3.29 3.78 0.00", "Se -1.59 2.75 1.62", "Se -1.66 2.83 -1.70", "W 0.00 3.77 -0.04", "Se 1.59 2.75 1.62", "Se 1.66 2.83 -1.70", "Se 0.00 5.66 1.66", "Se 0.00 5.72 -1.66", "W 3.29 3.78 0.00", "W -3.27 -1.89 -0.04", "Se -1.59 -2.75 1.62", "Se -1.62 -2.85 -1.70", "W 0.00 -1.77 -0.10", "Se 1.59 -2.75 1.62", "W -4.92 0.96 0.00", "Se -3.18 0.00 1.62", "Se -3.28 0.02 -1.70"], "landing_from_above": ["Mo -0.11 0.07 1.79", "W 1.57 0.93 -0.10", "Se 3.19 0.00 1.63", "Se 3.31 -0.01 -1.70", "Se -4.92 2.84 1.68", "Se -4.94 2.85 -1.65", "W -1.58 0.91 -0.14", "Se 0.01 0.00 -1.86", "W -3.28 3.79 0.00", "Se -1.56 2.77 1.62", "Se -1.64 2.90 -1.72", "W 0.01 3.83 -0.04", "Se 1.60 2.79 1.62", "Se 1.66 2.89 -1.71", "Se 0.01 5.70 1.66", "Se 0.00 5.75 -1.67", "W 3.29 3.80 0.00", "W -3.31 -1.92 -0.04", "Se -1.62 -2.78 1.62", "Se -1.67 -2.88 -1.71", "W -0.02 -1.82 -0.10", "Se 1.59 -2.76 1.63", "W -4.92 0.94 0.00", "Se -3.18 -0.04 1.62", "Se -3.33 -0.03 -1.72"], "landing_from_below": ["Mo -1.73 1.00 -3.64", "W 1.55 0.86 -0.10", "Se 3.18 0.00 1.63", "Se 3.30 0.02 -1.70", "Se -4.93 2.85 1.67", "Se -4.97 2.87 -1.67", "W -1.58 0.91 -0.18", "Se 0.04 -0.02 -1.91", "W -3.31 3.80 -0.02", "Se -1.61 2.74 1.58", "Se -1.67 2.92 -1.75", "W 0.01 3.77 -0.05", "Se 1.59 2.73 1.61", "Se 1.68 2.83 -1.70", "Se 0.00 5.65 1.66", "Se 0.01 5.73 -1.66", "W 3.29 3.79 0.01", "W -3.26 -1.90 -0.05", "Se -1.57 -2.75 1.61", "Se -1.61 -2.87 -1.70", "W 0.04 -1.77 -0.10", "Se 1.59 -2.75 1.63", "W -4.94 0.97 -0.02", "Se -3.18 0.02 1.58", "Se -3.36 -0.02 -1.75"], "top_of_the_path": ["Mo -0.35 3.46 -2.47", "W 1.54 0.79 -0.10", "Se 3.17 -0.03 1.66", "Se 3.35 -0.01 -1.66", "Se -4.89 2.86 1.57", "Se -5.19 2.85 -1.71", "W -1.63 1.07 -0.48", "Se 0.03 0.01 -2.00", "W -3.34 3.76 -0.22", "Se -1.58 2.79 1.34", "Se -2.48 2.53 -2.47", "W 0.20 3.86 -0.02", "Se 1.62 2.68 1.66", "Se 1.91 2.75 -1.69", "Se -0.01 5.71 1.68", "Se 0.07 5.83 -1.72", "W 3.34 3.82 0.11", "W -3.26 -1.92 -0.05", "Se -1.54 -2.70 1.59", "Se -1.61 -2.86 -1.71", "W 0.06 -1.73 -0.15", "Se 1.58 -2.73 1.63", "W -4.97 0.94 -0.07", "Se -3.08 0.10 1.42", "Se -3.43 -0.14 -1.81"]}, "notes_on_the_results": {"doubts": ["The top is a crossing of two electronic states, and not a smooth saddle. Other functionals would put that crossing elsewhere, so their single points there are probably too low."]}, "run_times": ["relaxation with r²SCAN+rVV10 in our DFT code (3 atoms): 8 s on 8 vCPUs (AMD EPYC).", "starting structures, relaxed by the learned potential PET-MAD-S 1.6 (80 atoms): 46 s on 4 vCPUs (AMD EPYC).", "r²SCAN+rVV10 relaxations in our DFT code, with searches for lower electronic states, 29 runs (80 to 81 atoms): 137 to 1,664 s each on 16 vCPUs (AMD EPYC, Intel Xeon).", "a search for resting places and paths, by the learned potential PET-MAD-S 1.6 (81 atoms): 1,434 s on 8 vCPUs (AMD EPYC).", "r²SCAN+rVV10 climbing elastic band in our DFT code, with a search for lower electronic states at its top, 6 runs (81 atoms): 801 to 7,017 s each on 16 vCPUs (AMD EPYC, Intel Xeon).", "single points in our DFT code, with searches for lower electronic states, by r²SCAN+rVV10, rev-vdW-DF2, RPBE, 5 runs (1 to 81 atoms): 29 to 1,215 s each on 16 vCPUs (AMD EPYC).", "HSE06+rVV10 single point in our DFT code, started from r²SCAN+rVV10's, with searches for lower electronic states, 4 runs (1 to 81 atoms): 16 to 74 s each on one H200.", "single points in our DFT code, with searches for lower electronic states, by r²SCAN+rVV10 (80 atoms): 179 s on 16 vCPUs (AMD EPYC).", "HSE06+rVV10 single point in our DFT code, started from r²SCAN+rVV10's, with searches for lower electronic states (80 atoms): 42 s on one H100.", "r²SCAN+rVV10 relaxation of the solid metal in our DFT code (1 atoms): 9 s on 8 vCPUs (AMD EPYC)."]}